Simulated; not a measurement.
{"formula": "C15H10KNO5", "space_group": "P2_1", "property": "spin–orbit splittings at the band edges", "method": {"name": "r²SCAN with spin–orbit coupling", "program": "dft", "known_error": "In our tests on 11 semiconductors with no atom heavier than tellurium, r²SCAN's split-off energies were typically 5% under the measured ones (in Carrier and Wei, arXiv:cond-mat/0403409), while its gaps are usually too narrow, and its spin splittings have had only one test against measurement (Sakano et al., arXiv:1205.3005)."}, "notes": ["The bands, and so the gap, were made self-consistent with spin–orbit coupling, with no atom moved.", "Coordinates of k are in the reciprocal axes of the conventional cell.", "The remaining notes are on the crystal's structure and ground state.", "The gap in r²SCAN+rVV10 is typically 20 to 30% too narrow, by our tests."], "values": {"r²SCAN_gap_without_the_coupling_eV": 2.2, "r²SCAN_gap_with_the_coupling_eV": 2.2, "valence_top_at": "near k = (0.17, 0, −0.33)", "conduction_bottom_at": "zone-boundary point k = (0, 0, 0.5)", "valence_spin_splitting_meV": 1, "conduction_spin_splitting_meV": 0, "conduction_spin_splitting_coefficient_α_eV_Å": "under 0.05"}, "structure": {"cell": {"a": 8.67, "b": 6.501, "c": 11.092, "beta": 99.76}, "sites": [["K", "2a", 0.0807, -0.006, 0.1136], ["C", "2a", 0.0626, 0.4872, 0.3282], ["C", "2a", 0.0664, 0.4833, 0.455], ["C", "2a", 0.2001, 0.484, 0.2814], ["C", "2a", 0.2078, 0.4695, 0.6672], ["C", "2a", 0.2072, 0.4781, 0.5349], ["C", "2a", 0.2588, 0.2749, 0.9089], ["C", "2a", 0.3373, 0.6584, 0.9416], ["C", "2a", 0.346, 0.4805, 0.3605], ["C", "2a", 0.349, 0.4788, 0.489], ["C", "2a", 0.3577, 0.4567, 0.8765], ["C", "2a", 0.3681, 0.9771, 0.4764], ["C", "2a", 0.3705, 0.9795, 0.6031], ["C", "2a", 0.4934, 0.4773, 0.5696], ["C", "2a", 0.4897, 0.4813, 0.3169], ["C", "2a", 0.4968, 0.4753, 0.7023], ["O", "2a", 0.0873, 0.4568, 0.7103], ["O", "2a", 0.1808, 0.3001, 0.9928], ["O", "2a", 0.1872, 0.7495, 0.9168], ["O", "2a", 0.2729, 0.1104, 0.8517], ["O", "2a", 0.3803, 0.9735, 0.2243], ["N", "2a", 0.3531, 0.4741, 0.7438], ["H", "2a", 0.0406, 0.9842, 0.5068], ["H", "2a", 0.0488, 0.995, 0.7329], ["H", "2a", 0.1984, 0.482, 0.1831], ["H", "2a", 0.2064, 0.8934, 0.8917], ["H", "2a", 0.2581, 0.9757, 0.4129], ["H", "2a", 0.2628, 0.9833, 0.6401], ["H", "2a", 0.3688, 0.6252, 0.0397], ["H", "2a", 0.4244, 0.7666, 0.9177], ["H", "2a", 0.4787, 0.4126, 0.9111], ["H", "2a", 0.4902, 0.487, 0.2193]], "relaxed_in": "r²SCAN+rVV10", "starting_structure": "a measured one from the Crystallography Open Database"}, "ground_state": {"method": "r²SCAN+rVV10", "program": "dft", "energy_above_hull_meV_per_atom": 175, "magnetic_order": "none"}, "notes_on_the_results": {"notes": ["Without the coupling, neither edge is a threefold level that lies clear of the other bands, so no split-off energy is given.", "Spins at the valence edge: the band's two branches lie within 1 meV of each other. The edge lies 0.168 Å⁻¹ from the zone-boundary point k = (0, 0, 0.5), where time reversal makes them meet, and 5.6 meV higher than the band there. That is more than the splitting, so the edge has been moved by something else, and no linear coefficient describes it.", "Spins at the conduction edge: the band's two branches lie within 1 meV of each other. Near the zone-boundary point k = (0, 0, 0.5) they have no splitting that is linear in k, or one with a coefficient under 0.05 eV Å."]}, "run_times": {"this_property": ["r²SCAN single point, 2 runs (64 atoms): 16 s (18 k-points) and 31 s (60 k-points) on 16 vCPUs (AMD EPYC).", "r²SCAN single point with band energies, 2 runs (64 atoms, 18 k-points): 27 s (bands at 27 k-points) and 37 s (bands at 54 k-points) on 16 vCPUs (AMD EPYC).", "r²SCAN+SOC single point with band energies (64 atoms, 18 k-points, with a search for the band edges over many further k-points): 3.4 min on 16 vCPUs (AMD EPYC).", "Together these used 83 vCPU-minutes."]}}